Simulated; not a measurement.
{"formula": "FrCaPS4", "space_group": "P2_1/m", "property": "spin–orbit splittings at the band edges", "method": {"name": "r²SCAN with spin–orbit coupling", "program": "dft", "known_error": "In our tests on 11 semiconductors with no atom heavier than tellurium, r²SCAN's split-off energies were typically 5% under the measured ones (in Carrier and Wei, arXiv:cond-mat/0403409), while its gaps are usually too narrow, and its spin splittings have had only one test against measurement (Sakano et al., arXiv:1205.3005)."}, "notes": ["The bands, and so the gap, were made self-consistent with spin–orbit coupling, with no atom moved.", "The crystal has an inversion, which with time reversal keeps every level twofold, so no band's spins are split.", "Coordinates of k are in the reciprocal axes of the conventional cell.", "The remaining notes are on the crystal's structure and ground state.", "Nearly all the compounds of Fr from which the hull is built are copies of like elements' compounds, so a missing competing phase is likelier than usual.", "The gap in r²SCAN+rVV10 is typically 20 to 30% too narrow, by our tests."], "structure": {"cell": {"a": 6.322, "b": 6.756, "c": 9.515, "beta": 109.97}, "sites": [["Fr", "2e", 0.2103, 0.25, 0.4289], ["Ca", "2e", 0.2713, 0.25, 0.9599], ["P", "2e", 0.6933, 0.25, 0.8296], ["S", "2e", 0.884, 0.25, 0.6952], ["S", "2e", 0.8895, 0.25, 0.0497], ["S", "4f", 0.5136, 0.5069, 0.2088]], "relaxed_in": "r²SCAN+rVV10", "starting_structure": "a guess, made by putting other elements into another crystal's structure, with its cell estimated from like compounds, by learned potentials and a fit to DFT's volumes"}, "values": {"r²SCAN_gap_without_the_coupling_eV": 3.02, "r²SCAN_gap_with_the_coupling_eV": 3.01, "valence_top_at": "near k = (0.26, 0, −0.49)", "conduction_bottom_at": "zone-boundary point k = (0.5, 0, 0)", "valence_spin_splitting_meV": 0, "valence_spin_splitting_coefficient_α_eV_Å": 0, "conduction_spin_splitting_meV": 0, "conduction_spin_splitting_coefficient_α_eV_Å": 0}, "ground_state": {"method": "r²SCAN+rVV10", "program": "dft", "energy_above_hull_meV_per_atom": 0, "magnetic_order": "none"}, "notes_on_the_results": {"notes": ["Without the coupling, neither edge is a threefold level that lies clear of the other bands, so no split-off energy is given."]}, "run_times": {"this_property": ["r²SCAN single point, 2 runs (14 atoms): 13 s (24 k-points) and 52 s (96 k-points) on 4 vCPUs (Intel Xeon).", "r²SCAN single point with band energies, 2 runs (14 atoms, 24 k-points): 7 s (bands at 85 k-points) and 13 s (bands at 37 k-points) on 16 vCPUs.", "r²SCAN+SOC single point with band energies (14 atoms, 24 k-points, with a search for the band edges over many further k-points): 13 min on 16 vCPUs (Intel Xeon).", "Together these used 3.5 vCPU-hours."]}}